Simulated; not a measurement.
{"formula": "Y2SnI2", "space_group": "R-3m", "property": "electric field gradients and quadrupole couplings", "method": {"name": "r²SCAN+rVV10", "program": "dft", "known_error": "In our tests on 74 crystals, 83 quadrupole couplings of various elements lay typically 10% from the measured ones, and within 25% four times in five, though small ones can be far off."}, "notes": ["The gradients are for atoms at rest. Vzz is the tensor's principal value of largest size. A coupling is the size of eQVzz/h, for the isotope's tabulated quadrupole moment Q (Stone, IAEA, INDC(NDS)-0833, 2021).", "Spin–orbit coupling is left out, which can move the gradients at and beside Sn and I. In our tests it moved some heavy elements' by next to nothing, and Bi's in Bi₂Se₃ by over half.", "The remaining notes are on the crystal's structure and ground state.", "With spin–orbit coupling a gap in r²SCAN+rVV10 is usually too narrow, so it needn't be nearer the real one than the gap without."], "caution": "The crystal's structure or ground state is in some doubt; see the notes after the results.", "structure": {"cell": {"a": 4.363, "c": 31.852}, "sites": [["Y", "6c", 0, 0, 0.3863], ["Sn", "3a", 0, 0, 0], ["I", "6c", 0, 0, 0.2199]], "relaxed_in": "r²SCAN+rVV10", "starting_structure": "a calculated one, made by putting other elements into a structure from the Materials Project or the Crystallography Open Database and relaxing it with the learned potential PET-OMat"}, "values": {"sites": {"Y": {"Vzz_1e21_V_per_m2": 0.44, "asymmetry": 0.0}, "Sn": {"Vzz_1e21_V_per_m2": -0.33, "asymmetry": 0.0}, "I": {"Vzz_1e21_V_per_m2": -2.45, "asymmetry": 0.0, "Vzz_axis": "along c", "isotope": "127I", "quadrupole_coupling_size_MHz": 40.8, "highest_NQR_line_MHz": 12.2}}}, "ground_state": {"method": "r²SCAN+rVV10", "program": "dft", "energy_above_hull_meV_per_atom": 0, "magnetic_order": "none"}, "notes_on_the_results": {"notes": ["By Löwdin's projections, I's p orbital along the axis of Vzz holds 1.78 electrons, and the two across it 1.77 each on average. These counts move charge from anions to cations, so they compare only between sites with like neighbours, and to about 0.03 electron. In our tests an imbalance of under 0.2 electron followed the gradient poorly.", "The remaining notes are on the crystal's structure and ground state.", "In r²SCAN+rVV10, a gap as narrow as this crystal's is often half the real one, or less.", "Spin–orbit coupling takes the ground state's density of states at the Fermi level from 0.00 to 0.03 per eV per atom."]}, "run_times": {"this_property": ["r²SCAN+rVV10 single point with electric field gradients (5 atoms, 338 k-points): 16 s on 4 vCPUs (Intel Xeon).", "r²SCAN+rVV10 single point (5 atoms, 338 k-points): 21 s on 4 vCPUs (Intel Xeon).", "Together these used 2.5 vCPU-minutes."]}}